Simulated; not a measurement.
{"formula": "HgC3NH4Cl2", "space_group": "P-1", "property": "relaxed structure and formation energy", "method": {"name": "r²SCAN+rVV10", "program": "dft", "known_error": "On molecular and organic crystals with hydrogen in our tests, none with a Hubbard U, it put 14 formation energies 0.1 eV per atom below their measured enthalpies, and made volumes 5% too small, on average. Its competing phases and elements may have used any of our builds. Put on one zero, their energies agreed within 0.13 meV per atom in nine of ten, but about one magnetic run in fifty ended in another state."}, "notes": ["The values with spin–orbit coupling rest on a further run, with no atom moved. All the others leave it out.", "The hull is built from a list of measured and predicted phases of these elements, in the same method. Most of those were relaxed by a learned potential and then loosely by DFT, which in a few left the potential's cell as it was.", "The formation energy leaves out zero-point energy, which matters with so much hydrogen.", "The cohesive energy is relative to free atoms, and not to free molecules.", "An organic compound can lie far above the hull and still keep, since its bonds change only over high barriers.", "A label such as H1 counts that element's sites, in the structure's order.", "Our list of phases has no other structure of this formula, so none was compared.", "In a crystal of molecules, the gap in r²SCAN+rVV10 was typically 35 to 45% narrower than by G₀W₀ in our tests."], "values": {"formation_energy_eV_per_atom": -0.292, "energy_above_hull_meV_per_atom": 227, "cohesive_energy_eV_per_atom": 3.99, "band_gap_eV": 2.87, "gap_is_direct": false, "least_direct_gap_eV": 2.99, "density_g_per_cm3": 3.63, "volume_Å3_per_atom": 13.54, "magnetic_order": "none", "formation_energy_with_spin_orbit_eV_per_atom": -0.291, "band_gap_with_spin_orbit_eV": 2.85, "least_direct_gap_with_spin_orbit_eV": 2.96, "dimensions_of_bonding": 0, "is_polar": false, "nearest_neighbours_Å": {"H–C": 1.09, "N–C": 1.33, "Hg–Cl": 2.38}, "neighbours": {"N": "2 C at 1.33 and 1.34 Å (119° apart) and 1 Hg at 2.57 Å", "H1, H2, H3 and H4": "1 C at 1.09 Å", "Hg": "5 Cl (2 at 2.38 and 3 at 2.94 to 3.20 Å) and 1 N at 2.57 Å", "C1": "1 H at 1.09 Å, 1 N at 1.33 Å and 1 C at 1.40 Å (N–C–C 122°)", "C2": "1 N at 1.34 Å and 2 C at 1.40 and 1.49 Å", "C3": "3 H at 1.09 Å and 1 C at 1.49 Å", "Cl1": "3 Hg (1 at 2.38, 1 at 3.06 and 1 at 3.20 Å)", "Cl2": "2 Hg at 2.38 and 2.94 Å (92° apart)"}, "shortest_distances_of_other_pairs_Å": {"Hg–C": 3.39, "Hg–Hg": 3.84}, "lowest_mixture_of_other_formulas": [{"formula": "NH4Cl", "space_group": "P-43m", "share_of_atoms": 0.545, "formation_energy_eV_per_atom": -0.706, "structure_is_from": "the Materials Project"}, {"formula": "C", "share_of_atoms": 0.273}, {"formula": "HgCl", "space_group": "I4/mmm", "share_of_atoms": 0.182, "formation_energy_eV_per_atom": -0.738, "structure_is_from": "the Materials Project"}], "energy_above_that_mixture_meV_per_atom": 227}, "measured": ["Measured at 100 K: a = 3.895 Å, b = 8.146 Å, c = 9.945 Å, α = 80.40°, β = 86.39° and γ = 80.86° (Mahmoudi and Morsali, CrystEngComm, 2009; COD 7201030). The relaxed volume is 3.0% smaller. In the measured cell, the relaxed fractional coordinates put every atom but H within 0.08 Å of its measured place, and every H within 0.22 Å. A measured place of H is often rough, above all where it was found with X-rays, which hardly see H and put it too near the atom that it is bonded to.", "Measured: volume 13.95 Å³/atom (100 K, diffraction)."], "structure": {"cell": {"a": 3.843, "b": 8.017, "c": 9.953, "alpha": 80.62, "beta": 86.34, "gamma": 80.18}, "sites": [["N", "2i", 0.0171, 0.3779, 0.1152], ["H", "2i", 0.083, 0.4111, 0.6765], ["H", "2i", 0.1038, 0.7868, 0.0079], ["H", "2i", 0.2535, 0.6991, 0.2443], ["H", "2i", 0.3492, 0.4768, 0.3091], ["Hg", "2i", 0.1337, 0.1245, 0.3101], ["C", "2i", 0.0565, 0.6579, 0.0048], ["C", "2i", 0.0751, 0.5363, 0.123], ["C", "2i", 0.1547, 0.5779, 0.2567], ["Cl", "2i", 0.3009, 0.7816, 0.5259], ["Cl", "2i", 0.3963, 0.0161, 0.819]], "relaxed_in": "r²SCAN+rVV10", "before_relaxation": {"source": "a measured one from the Crystallography Open Database", "space_group": "P-1", "cell": {"a": 3.895, "b": 8.146, "c": 9.945, "alpha": 80.4, "beta": 86.39, "gamma": 80.86}, "sites": [["N", "2i", 0.033, 0.3759, 0.1151], ["H", "2i", 0.0731, 0.4048, 0.6857], ["H", "2i", 0.0887, 0.7627, 0.0141], ["H", "2i", 0.252, 0.6816, 0.2475], ["H", "2i", 0.3053, 0.4854, 0.3098], ["Hg", "2i", 0.1367, 0.1252, 0.3085], ["C", "2i", 0.048, 0.653, 0.007], ["C", "2i", 0.075, 0.536, 0.1215], ["C", "2i", 0.146, 0.578, 0.2609], ["Cl", "2i", 0.2876, 0.7829, 0.5318], ["Cl", "2i", 0.4112, 0.0115, 0.8189]]}}, "notes_on_the_results": {"notes": ["DFT reaches this structure both by itself and after a learned potential has taken the relaxation's first steps. No distortion of lower symmetry was looked for, except any that an order of spins or orbitals brings, so the crystal may be unstable against one.", "Through its 1 N and 5 Cl, Hg shares edges with 4 Hg. That count leaves out C.", "The strongest bonds, judged by their lengths, form separate Hg₂C₆N₂H₈Cl₄ groups, and the shortest contact between those is H–H at 2.52 Å. Between atoms other than H it is Hg–Cl at 2.94 Å.", "The formation energy is relative to N₂ molecules, H₂ molecules, solid Hg, graphite and Cl₂ molecules.", "No moments survive from a start with parallel spins.", "The band gap is indirect, from Γ to the zone-boundary point k = (0.5, 0.5, 0.5). The least direct gap lies at the zone-boundary point k = (0.5, 0.5, 0.5). Here k is in the reciprocal axes of the conventional cell."]}, "run_times": {"relaxation_and_ground_state": ["The learned potential PET-MAD, first guess at the structure, which DFT may not use (22 atoms): 21 s on 4 vCPUs (AMD EPYC).", "r²SCAN+rVV10 single point, 2 runs (22 atoms, 30 k-points, spin-polarised): 7 to 9 s each on 16 vCPUs (AMD EPYC).", "r²SCAN+rVV10 single point (22 atoms, 20 k-points): 11 s on 4 vCPUs (AMD EPYC).", "r²SCAN+rVV10 relaxation, 5 runs (22 atoms): from 8 s (36 k-points, 2 steps) to 20 s (30 k-points, 15 steps) on 16 vCPUs (AMD EPYC), summing to 71 s.", "r²SCAN+rVV10 single point with band energies, 3 runs (22 atoms, 36 k-points): from 7 s (bands at 30 k-points) to 12 s (bands at 140 k-points) on 16 vCPUs (AMD EPYC), summing to 27 s.", "r²SCAN+rVV10+SOC single point with band energies (22 atoms, 20 k-points, bands at 14 k-points): 10 s on 16 vCPUs (AMD EPYC).", "Together these used 35 vCPU-minutes."]}}